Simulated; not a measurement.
{"formula": "NaAl2O2(PO4)", "space_group": "C2/c", "property": "band gap", "method": {"name": "HSE06, without phonons or spin–orbit coupling, but for the values that name the coupling", "program": "dft"}, "notes": ["Coordinates of k are in the reciprocal axes of the conventional cell."], "structure": {"cell": {"a": 8.484, "b": 10.625, "c": 5.627, "beta": 114.45}, "sites": [["Na", "4e", 0, 0.1006, 0.25], ["Al", "8f", 0.1285, 0.4212, 0.1554], ["P", "4e", 0, 0.8097, 0.25], ["O", "8f", 0.0857, 0.267, 1.0005], ["O", "8f", 0.1234, 0.4447, 0.4657], ["O", "8f", 0.132, 0.1023, 0.7115]], "relaxed_in": "r²SCAN", "starting_structure": "a calculated one from the Alexandria database"}, "values": {"band_gap_eV": 6.43, "gap_type": "indirect", "valence_top_at": "zone-boundary point k = (0, 1, 0)", "conduction_bottom_at": "Γ", "least_direct_gap_eV": 6.47, "least_direct_gap_at": "Γ", "band_gap_with_spin_orbit_eV": 6.43}, "ground_state": {"method": "r²SCAN", "program": "dft", "energy_above_hull_meV_per_atom": 41, "band_gap_eV": 5.31, "magnetic_order": "none"}, "notes_on_the_results": {"notes": ["Spin–orbit coupling doesn't change the gap in r²SCAN on this structure, and so is taken not to change HSE06's."], "on_the_method": {"known_error": "In our tests on 19 crystals other than halides to which it gave over 6 eV, HSE06 missed the measured gap, mostly an edge of absorption, by 0.65 eV on average, and was usually too narrow."}}, "run_times": {"this_property": ["HSE06 single point with band energies (20 atoms, 24 k-points, bands at 3 k-points): 16 s on 16 vCPUs (Intel Xeon).", "r²SCAN+SOC single point with band energies (20 atoms, 36 k-points, with a search for the band edges over many further k-points): 21 s on 16 vCPUs (AMD EPYC).", "Together these used 9.9 vCPU-minutes.", "Of these, the runs added for a study of the band edges with spin–orbit coupling (methods run: r²SCAN+SOC) used 5.6 vCPU-minutes.", "A calculation may also rest on runs that weren't added for it."]}}